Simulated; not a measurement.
{"formula": "Cs3Ga2F9", "space_group": "P6_3/mmc", "property": "phonon spectrum", "method": {"name": "harmonic phonons by finite displacements in r²SCAN", "program": "The DFT code for the forces and phonopy 4.13 for the interpolation, with our own scripts for the force constants and sums", "known_error": "In our tests of r²SCAN on insulators without moments, the highest optical frequency at Γ, without any longitudinal shift, was typically 1.3% from the measured one (91 crystals) and the entropy at 298 K 1.2% (62), with nine in ten within about 6 and 4%, but one soft polar mode was 30% too low."}, "notes": ["The force constants are from frozen waves at 4 distinct wavevectors, on a superlattice that is at least 12 Å across.", "The LO–TO splitting is from Born charges and ε∞ found by perturbation theory with r²SCAN.", "The sums over the modes are given whether or not the crystal survives to each temperature, and leave out anharmonicity and thermal expansion.", "An instability between the calculated wavevectors could be missed, as could a weak one to a uniform strain.", "The Debye temperature is that of a Debye spectrum with the same mean frequency, and can lie far from the usual one, which rests on the sound waves.", "The dispersion's lines are in the reciprocal axes of the conventional cell, and run from Γ up to the wave that doubles the primitive cell. A point with * is interpolated, which is least sure for the lowest branches, and can make a real mode imaginary. At ζ = 0 the longitudinal modes have their shift for that direction.", "The remaining notes are on the crystal's structure and ground state.", "The gap of a halide in r²SCAN is typically 25 to 35% too narrow, by our tests."], "structure": {"cell": {"a": 6.309, "c": 14.702}, "sites": [["Cs", "2c", "1/3", "2/3", 0.25], ["Cs", "4f", "1/3", "2/3", 0.5665], ["Ga", "4e", 0, 0, 0.1533], ["F", "6h", 0.8695, 0.739, 0.25], ["F", "12k", 0.1481, 0.2962, 0.0955]], "relaxed_in": "r²SCAN", "starting_structure": "a calculated one from the Materials Cloud three-dimensional crystals database, as copied in the data set Massive Atomic Diversity"}, "values": {"has_imaginary_modes": false, "highest_frequency_cm-1": 577, "optical_frequencies_at_gamma_cm-1": [35, 35, 39, 39, 46, 53, 56, 61, 62, 62, 62, 65, 65, 71, 71, 82, 86, 89, 92, 92, 93, 93, 93, 94, 94, 96, 96, 118, 125, 146, 146, 149, 149, 152, 152, 158, 158, 189, 189, 197, 197, 209, 211, 212, 212, 213, 213, 222, 222, 226, 287, 295, 302, 302, 302, 302, 305, 305, 306, 306, 310, 348, 348, 348, 348, 382, 430, 470, 470, 525, 525, 528, 528, 528, 528, 532, 532, 550, 560, 573, 577], "frequencies_at_zone_boundary_cm-1": {"A": [19, 19, 19, 19, 30, 30, 52, 52, 52, 52, 52, 52, 69, 69, 69, 69, 72, 72, 89, 89, 89, 89, 93, 93, 93, 93, 95, 95, 95, 95, 122, 122, 148, 148, 148, 148, 155, 155, 155, 155, 189, 189, 203, 203, 203, 203, 210, 210, 219, 219, 219, 219, 277, 277, 302, 302, 302, 302, 304, 304, 306, 306, 306, 306, 348, 348, 348, 348, 429, 429, 470, 470, 526, 526, 526, 526, 531, 531, 531, 531, 562, 562, 575, 575], "M": [40, 40, 41, 42, 44, 46, 47, 48, 51, 53, 59, 62, 63, 64, 66, 68, 68, 76, 81, 84, 88, 91, 92, 93, 94, 95, 96, 102, 105, 108, 125, 133, 146, 147, 149, 152, 154, 158, 161, 165, 192, 194, 195, 196, 200, 208, 212, 212, 219, 222, 223, 225, 237, 276, 276, 301, 303, 304, 306, 307, 313, 320, 332, 333, 347, 347, 356, 361, 376, 386, 465, 467, 525, 528, 528, 532, 532, 543, 545, 549, 550, 565, 569, 571], "L": [41, 41, 43, 43, 44, 44, 49, 49, 50, 50, 63, 63, 63, 63, 66, 66, 71, 71, 83, 83, 88, 88, 93, 93, 94, 94, 98, 98, 107, 107, 130, 130, 148, 148, 150, 150, 155, 155, 163, 163, 193, 193, 200, 200, 201, 201, 208, 208, 219, 219, 232, 232, 247, 247, 295, 295, 304, 304, 307, 307, 316, 316, 332, 332, 347, 347, 358, 358, 381, 381, 466, 466, 526, 526, 531, 531, 535, 535, 549, 549, 560, 560, 569, 569]}, "dispersion_cm-1": {"(ζ, 0, 0)": {"ζ = 0": [0, 0, 0, 35, 35, 39, 39, 46, 53, 56, 61, 62, 62, 62, 65, 69, 71, 71, 82, 86, 89, 92, 92, 93, 93, 93, 94, 94, 96, 119, 121, 125, 146, 146, 149, 149, 152, 152, 158, 163, 189, 189, 197, 197, 209, 211, 212, 212, 213, 213, 222, 226, 226, 287, 295, 302, 302, 302, 305, 305, 306, 306, 310, 329, 348, 348, 348, 349, 382, 430, 470, 470, 525, 525, 528, 528, 528, 528, 532, 550, 560, 573, 573, 577], "ζ = 1/4*": [23, 24, 37, 39, 42, 42, 45, 48, 52, 52, 61, 61, 62, 64, 67, 68, 69, 71, 74, 81, 88, 92, 93, 93, 94, 97, 100, 100, 102, 113, 122, 129, 146, 146, 149, 152, 152, 157, 158, 164, 190, 191, 196, 199, 201, 209, 212, 213, 216, 218, 222, 226, 232, 279, 281, 302, 303, 305, 306, 307, 309, 314, 325, 330, 347, 347, 352, 355, 379, 404, 467, 468, 525, 528, 528, 528, 532, 536, 538, 550, 556, 569, 571, 573], "ζ = 1/2": [40, 40, 41, 42, 44, 46, 47, 48, 51, 53, 59, 62, 63, 64, 66, 68, 68, 76, 81, 84, 88, 91, 92, 93, 94, 95, 96, 102, 105, 108, 125, 133, 146, 147, 149, 152, 154, 158, 161, 165, 192, 194, 195, 196, 200, 208, 212, 212, 219, 222, 223, 225, 237, 276, 276, 301, 303, 304, 306, 307, 313, 320, 332, 333, 347, 347, 356, 361, 376, 386, 465, 467, 525, 528, 528, 532, 532, 543, 545, 549, 550, 565, 569, 571]}, "(ζ, ζ, 0)": {"ζ = 0": [0, 0, 0, 35, 35, 39, 39, 46, 53, 56, 61, 62, 62, 62, 65, 69, 71, 71, 82, 86, 89, 92, 92, 93, 93, 93, 94, 94, 96, 119, 121, 125, 146, 146, 149, 149, 152, 152, 158, 163, 189, 189, 197, 197, 209, 211, 212, 212, 213, 213, 222, 226, 226, 287, 295, 302, 302, 302, 305, 305, 306, 306, 310, 329, 348, 348, 348, 349, 382, 430, 470, 470, 525, 525, 528, 528, 528, 528, 532, 550, 560, 573, 573, 577], "ζ = 1/3*": [40, 40, 45, 45, 48, 49, 56, 57, 57, 57, 57, 58, 61, 61, 61, 61, 66, 78, 79, 84, 84, 88, 95, 95, 95, 96, 96, 103, 106, 106, 126, 134, 146, 146, 153, 153, 156, 156, 164, 164, 193, 195, 195, 197, 197, 208, 216, 216, 216, 216, 225, 231, 231, 274, 275, 301, 307, 307, 316, 316, 317, 317, 319, 319, 349, 349, 360, 360, 376, 383, 465, 466, 526, 526, 532, 532, 541, 541, 548, 549, 554, 554, 567, 568], "ζ = 1/2": [40, 40, 41, 42, 44, 46, 47, 48, 51, 53, 59, 62, 63, 64, 66, 68, 68, 76, 81, 84, 88, 91, 92, 93, 94, 95, 96, 102, 105, 108, 125, 133, 146, 147, 149, 152, 154, 158, 161, 165, 192, 194, 195, 196, 200, 208, 212, 212, 219, 222, 223, 225, 237, 276, 276, 301, 303, 304, 306, 307, 313, 320, 332, 333, 347, 347, 356, 361, 376, 386, 465, 467, 525, 528, 528, 532, 532, 543, 545, 549, 550, 565, 569, 571]}, "(0, 0, ζ)": {"ζ = 0": [0, 0, 0, 35, 35, 39, 39, 46, 53, 56, 61, 62, 62, 65, 65, 71, 71, 75, 86, 89, 89, 92, 92, 93, 93, 93, 94, 94, 96, 96, 119, 125, 146, 146, 149, 149, 152, 152, 158, 158, 189, 189, 197, 197, 209, 211, 212, 212, 213, 213, 222, 222, 272, 287, 295, 302, 302, 302, 302, 305, 305, 306, 306, 310, 348, 348, 348, 348, 429, 430, 470, 470, 525, 525, 528, 528, 528, 528, 532, 532, 560, 564, 573, 577], "ζ = 1/4*": [9, 9, 15, 28, 28, 41, 45, 45, 53, 53, 58, 58, 66, 67, 67, 70, 70, 75, 86, 89, 89, 92, 93, 93, 93, 93, 95, 95, 95, 95, 120, 124, 146, 146, 149, 149, 153, 153, 157, 157, 189, 189, 199, 199, 208, 208, 210, 211, 217, 217, 221, 221, 273, 283, 299, 302, 302, 302, 302, 305, 305, 306, 306, 308, 348, 348, 348, 348, 429, 430, 470, 470, 525, 525, 527, 527, 530, 530, 531, 531, 561, 564, 574, 576], "ζ = 1/2": [19, 19, 19, 19, 30, 30, 52, 52, 52, 52, 52, 52, 69, 69, 69, 69, 72, 72, 89, 89, 89, 89, 93, 93, 93, 93, 95, 95, 95, 95, 122, 122, 148, 148, 148, 148, 155, 155, 155, 155, 189, 189, 203, 203, 203, 203, 210, 210, 219, 219, 219, 219, 277, 277, 302, 302, 302, 302, 304, 304, 306, 306, 306, 306, 348, 348, 348, 348, 429, 429, 470, 470, 526, 526, 526, 526, 531, 531, 531, 531, 562, 562, 575, 575]}}, "density_of_states": {"bin_width_cm-1": 40, "percent_of_modes": [3, 20, 13, 10, 6, 11, 2, 10, 7, 2, 0, 2, 0, 11, 4]}, "mean_frequency_cm-1": 230, "mean_frequency_by_element_cm-1": {"Cs": 64, "Ga": 246, "F": 282}, "debye_temperature_of_the_mean_frequency_K": 441, "widest_gap_cm-1": 55, "branch_groups": [{"branches": 32, "range_cm-1": [0, 134], "kinetic_energy_percent": {"Cs": 56, "F": 31, "Ga": 13}}, {"branches": 8, "range_cm-1": [146, 165], "kinetic_energy_percent": {"F": 80, "Ga": 19}}, {"branches": 24, "range_cm-1": [189, 333], "kinetic_energy_percent": {"F": 86, "Ga": 14}}, {"branches": 4, "range_cm-1": [347, 361], "kinetic_energy_percent": {"F": 99}}, {"branches": 2, "range_cm-1": [376, 430], "kinetic_energy_percent": {"F": 78, "Ga": 21}}, {"branches": 2, "range_cm-1": [465, 470], "kinetic_energy_percent": {"F": 95}}, {"branches": 12, "range_cm-1": [525, 577], "kinetic_energy_percent": {"F": 80, "Ga": 20}}], "zero_point_energy_meV_per_atom": 42.8, "vibrational_free_energy_meV_per_atom": {"50 K": 42, "100 K": 37, "200 K": 18, "298 K": -10, "600 K": -137, "1000 K": -364}, "vibrational_entropy_J_per_K_mol_atoms": {"50 K": 5.1, "100 K": 12.2, "200 K": 23.6, "298 K": 31.8, "600 K": 47.9, "1000 K": 60.4}, "isochoric_heat_capacity_J_per_K_mol_atoms": {"50 K": 7.6, "100 K": 13.3, "200 K": 19.2, "298 K": 21.8, "600 K": 24.0, "1000 K": 24.6}, "isochoric_specific_heat_at_298_K_J_per_g_K": 0.43, "mean_on_site_force_constant_N_per_m": {"Cs": 37, "Ga": 376, "F": 116}, "rms_displacement_along_one_axis_at_298_K_Å": {"Cs": 0.144, "Ga": 0.118, "F": 0.144}, "rms_displacement_along_one_axis_at_0_K_Å": {"Cs": 0.048, "Ga": 0.044, "F": 0.069}, "rms_displacement_by_axis_at_298_K_Å": {"Cs": {"c": 0.157, "perpendicular to c": 0.137}, "Ga": {"c": 0.118, "perpendicular to c": 0.117}, "F": {"c": 0.141, "perpendicular to c": 0.145}}}, "ground_state": {"method": "r²SCAN", "program": "dft", "energy_above_hull_meV_per_atom": 0, "magnetic_order": "none"}, "notes_on_the_results": {"notes": ["The optical frequencies at Γ are without the shift of the longitudinal modes, which takes none above the highest.", "The zone's boundary is listed only where a wave doubles the cell. The softest mode there has 57% of its kinetic energy on Cs, 24% on F and 19% on Ga, and moves the atoms mostly perpendicular to c."]}, "run_times": {"this_property": ["r²SCAN single point (28 atoms, 32 k-points): 19 s on 4 vCPUs (AMD EPYC).", "r²SCAN single point, 44 runs: from 8 s (28 atoms, 32 k-points) to 57 s (56 atoms, 16 k-points) on 16 vCPUs (AMD EPYC), summing to 15 min.", "r²SCAN DFPT permittivity and Born charges with their ground state (28 atoms, 32 k-points, further k-points of its own for the field's response): 15 s on 16 vCPUs (AMD EPYC).", "phonopy, phonon spectrum and thermal properties from given force constants (28 atoms): 6 s on 4 vCPUs (AMD EPYC).", "phonopy, phonon density of states from given force constants (28 atoms): 3 s on 4 vCPUs (AMD EPYC).", "phonopy, phonon dispersion from given force constants (28 atoms): 2 s on 4 vCPUs (AMD EPYC).", "Together these used 4.2 vCPU-hours."]}}